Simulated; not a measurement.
{"formula": "Ca3Co2Cu2As4", "space_group": "P-3m1", "property": "electric field gradients and quadrupole couplings", "method": {"name": "r²SCAN", "program": "dft", "known_error": "In our tests on 74 crystals, none a known magnet or with a U, 83 quadrupole couplings lay typically 10% from the measured ones, but small ones can be far off, and in four salts with nearly degenerate d orbitals Fe's Mössbauer splittings were mostly 1.6 to 3 times too large."}, "notes": ["The gradients are for atoms at rest. Vzz is the tensor's principal value of largest size. A coupling is the size of eQVzz/h, for the isotope's tabulated quadrupole moment Q (Stone, IAEA, INDC(NDS)-0833, 2021). A site's number counts its element's sites in the structure's order.", "The gradients are those of the magnetic state, whose order, uneven filling of the orbitals or slight distortion can give a site a gradient or an asymmetry that the structure's symmetry forbids. Where it makes a site's atoms differ, the largest is given. An NQR line leaves out the hyperfine field of that order, which would split it.", "The remaining notes are on the crystal's structure and ground state.", "r²SCAN puts the magnetic metals Cr, Fe and Co too low in energy beside many of their compounds, so one that has been made can seem unstable, most of all where that element is among its competing phases.", "r²SCAN can give a metal moments that are too large, or that the real one lacks, and can choose the wrong order."], "structure": {"cell": {"a": 4.076, "c": 14.796}, "sites": [["Ca", "1a", 0, 0, 0], ["Ca", "2c", 0, 0, 0.2778], ["Co", "2d", "1/3", "2/3", 0.4415], ["Cu", "2d", "1/3", "2/3", 0.8595], ["As", "2d", "1/3", "2/3", 0.1362], ["As", "2d", "1/3", "2/3", 0.601]], "relaxed_in": "r²SCAN", "starting_structure": "a calculated one from the Alexandria database"}, "values": {"sites": {"Ca1": {"Vzz_1e21_V_per_m2": -0.4, "asymmetry": 0.1, "isotope": "43Ca", "quadrupole_coupling_size_MHz": 0.391, "highest_NQR_line_MHz": 0.084}, "Ca2": {"Vzz_1e21_V_per_m2": -0.4, "asymmetry": 0.16, "isotope": "43Ca", "quadrupole_coupling_size_MHz": 0.394, "highest_NQR_line_MHz": 0.084}, "Co": {"Vzz_1e21_V_per_m2": -0.86, "asymmetry": 0.33, "isotope": "59Co", "quadrupole_coupling_size_MHz": 8.75, "highest_NQR_line_MHz": 1.85}, "Cu": {"Vzz_1e21_V_per_m2": 8.6, "asymmetry": 0.0, "Vzz_axis": "along c", "isotope": "63Cu", "quadrupole_coupling_size_MHz": 45.8, "highest_NQR_line_MHz": 22.9}, "As1": {"Vzz_1e21_V_per_m2": -3.33, "asymmetry": 0.06, "isotope": "75As", "quadrupole_coupling_size_MHz": 25.0, "highest_NQR_line_MHz": 12.5}, "As2": {"Vzz_1e21_V_per_m2": -3.91, "asymmetry": 0.68, "isotope": "75As", "quadrupole_coupling_size_MHz": 29.4, "highest_NQR_line_MHz": 15.8}}}, "ground_state": {"method": "r²SCAN", "program": "dft", "energy_above_hull_meV_per_atom": 39, "magnetic_order": "antiferromagnetic"}, "notes_on_the_results": {"notes": ["By Löwdin's projections, Cu's d orbitals hold 9.75 electrons, and dxy + dx²−y² − (dxz + dyz)/2 − dz² is −0.05, with z along the axis of Vzz. These counts move charge from anions to cations, so they compare only between sites with like neighbours, and to about 0.03 electron. A positive imbalance makes Vzz more positive, but uneven p orbitals, which aren't counted, often outweigh it.", "At Ca1, Ca2, Co, As1 and As2, a coarser mesh of k-points may change the gradient by up to a quarter, or by 0.04 × 10²¹ V/m² where it is small."]}, "run_times": {"this_property": ["r²SCAN single point with electric field gradients, 2 runs (22 atoms, spin-polarised): 2.6 min (240 k-points) and 4.5 min (512 k-points) on 16 vCPUs (AMD EPYC).", "r²SCAN single point (22 atoms, 240 k-points, spin-polarised): 1.9 min on 16 vCPUs (AMD EPYC).", "Together these used 2.4 vCPU-hours."]}}